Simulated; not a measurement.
{"formula": "C6H16N2O6", "space_group": "P2_1", "property": "band gap", "method": {"name": "HSE06, without phonons or spin–orbit coupling, but for the values that name the coupling", "program": "dft", "known_error": "In our tests on crystals of molecules or rare-gas atoms, HSE06's gap was 2 to 4.6 eV narrower than our G₀W₀'s and 3.8 narrower than one measured band gap, though 0.3 above one edge of absorption."}, "notes": ["Coordinates of k are in the reciprocal axes of the conventional cell."], "values": {"band_gap_eV": 5.48, "gap_type": "indirect", "valence_top_at": "Γ", "conduction_bottom_at": "zone-boundary point k = (0.5, 0, 0)", "least_direct_gap_eV": 5.52, "least_direct_gap_at": "zone-boundary point k = (0.5, 0, 0)", "band_gap_with_spin_orbit_eV": 5.48}, "structure": {"cell": {"a": 5.578, "b": 12.987, "c": 6.822, "beta": 103.89}, "sites": [["C", "2a", 0.111, 0, 0.2713], ["C", "2a", 0.112, 0.5512, 0.6834], ["C", "2a", 0.1039, 0.321, 0.2721], ["C", "2a", 0.2961, 0.7195, 0.2569], ["C", "2a", 0.2814, 0.2565, 0.1741], ["C", "2a", 0.3281, 0.8354, 0.2774], ["H", "2a", 0.0194, 0.8603, 0.3882], ["H", "2a", 0.0375, 0.3619, 0.865], ["H", "2a", 0.0646, 0.6318, 0.6456], ["H", "2a", 0.1395, 0.025, 0.1261], ["H", "2a", 0.1554, 0.5146, 0.5503], ["H", "2a", 0.1879, 0.6976, 0.1075], ["H", "2a", 0.2085, 0.6893, 0.3715], ["H", "2a", 0.2746, 0.019, 0.389], ["H", "2a", 0.29, 0.9333, 0.7764], ["H", "2a", 0.4068, 0.8664, 0.1582], ["H", "2a", 0.348, 0.1972, 0.5751], ["H", "2a", 0.3754, 0.2017, 0.8264], ["H", "2a", 0.4489, 0.8548, 0.4238], ["H", "2a", 0.4342, 0.5981, 0.8258], ["H", "2a", 0.441, 0.4616, 0.1114], ["H", "2a", 0.4594, 0.0929, 0.7211], ["O", "2a", 0.0277, 0.8873, 0.8352], ["O", "2a", 0.1067, 0.2984, 0.4522], ["O", "2a", 0.2651, 0.2726, 0.9892], ["O", "2a", 0.318, 0.5456, 0.8529], ["O", "2a", 0.4196, 0.1927, 0.2831], ["O", "2a", 0.4475, 0.9609, 0.7552], ["N", "2a", 0.0882, 0.8863, 0.2659], ["N", "2a", 0.4555, 0.1732, 0.7132]], "relaxed_in": "r²SCAN+rVV10", "starting_structure": "a measured one from the Crystallography Open Database"}, "ground_state": {"method": "r²SCAN+rVV10", "program": "dft", "energy_above_hull_meV_per_atom": 116, "band_gap_eV": 4.18, "magnetic_order": "none"}, "notes_on_the_results": {"notes": ["Spin–orbit coupling doesn't change the gap in r²SCAN on this structure, and so is taken not to change HSE06's."]}, "run_times": {"this_property": ["HSE06 single point with band energies (60 atoms, 12 k-points, bands at 6 k-points): 18 s on 16 vCPUs (Intel Xeon).", "r²SCAN single point, 2 runs (60 atoms): 10 s (24 k-points) and 20 s (80 k-points) on 16 vCPUs (AMD EPYC).", "r²SCAN single point with band energies, 2 runs (60 atoms, 24 k-points): 10 s (bands at 21 k-points) and 28 s (bands at 81 k-points) on 16 vCPUs (AMD EPYC).", "r²SCAN+SOC single point with band energies (60 atoms, 24 k-points, with a search for the band edges over many further k-points): 1.7 min on 16 vCPUs (AMD EPYC).", "Together these used 50 vCPU-minutes.", "Of these, the runs added for a study of the band edges with spin–orbit coupling (methods run: r²SCAN, r²SCAN+SOC) used 45 vCPU-minutes.", "A calculation may also rest on runs that weren't added for it."]}}